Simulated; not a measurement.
{"reaction": "[Cr(H₂O)₆]³⁺ + NO₃⁻ ⇌ [Cr(NO₃)(H₂O)₅]²⁺ + H₂O", "what": "Binding of NO₃⁻, to give Cr(III) with 1 × nitrate, at a net charge of +2", "ligand": {"name": "nitrate", "as_a_neutral_molecule": "HNO₃", "SMILES_without_its_movable_protons,_and_with_its_donors_numbered": "[O-:1][N+]([O-:2])=[O:3]"}, "about": "An equilibrium in water at 25 °C and infinite dilution, of the sort that decides what wet etches, cleans and polishes dissolve and keep in solution. A complex here has one central atom, and is given in its lowest form found, with whatever number of bound waters that has. Ions and ligands are crossed to fill series, so many of these species would really precipitate, polymerise or react further, or form too slowly to be seen, and none of that is considered.", "series": ["Binding of NO₃⁻, to give M(III) with 1 × nitrate, at a net charge of +2", "Binding of L, with a charge of −1, to give Cr(III) with 1 × L, at a net charge of +2", "Binding of NO₃⁻, to give Cr(III) with n × nitrate, at a net charge of +3 − n"], "method": {"solvent": "There are two models of the water, both inside a continuum. The fuller one gives each solute 12 explicit outer waters, beyond any that are bound to its centre. The other has no outer waters. The continuum has no hydrogen bonds, and hydrates small or highly charged ions too weakly, so without outer waters a reaction that neutralises charge is often too favourable by many powers of ten.", "structures": "The learned potential OrbMol-v2, with a cheap continuum and corrections from DFT, searched the number of bound waters, the donors, the protons' places, the shape and the conformation. The lowest forms were then relaxed in B3LYP-D4 by PySCF, in C-PCM water with SMD's radii, with def2-SVP on H to F, def2-TZVP on heavier atoms (less the main groups' f functions), and diffuse functions on N, chalcogens and halogens. They were ranked by their free energy in ωB97M-V, the main method, less 8 kJ/mol for each bound water, which is our estimate of its gain from outer waters. The lowest was given outer waters, as were any close second and any likely form with one or two more bound waters, which may last only among outer ones. The lowest of those was then taken, by that method and the potential's vibrations, or by DFT's own where those were in doubt. It's used in every method. The model with no outer waters uses the form from which that cluster was begun, which needn't be its own lowest. Except under its clusters, a species is described below as it is with no outer waters.", "outer_waters": "The learned potential searched about 250 arrangements of the outer waters on that form, and B3LYP-D4 relaxed the whole of the likeliest cluster in which the solute keeps its protons and ligands. Its vibrations are from one-sided differences of DFT's forces, less the potential's estimate of their anharmonic error. A solute X has the chemical potential of X(H₂O)₁₂, less that of (H₂O)₁₂ at a twelfth of the liquid's concentration. One minimum so stands for the liquid's many arrangements. Bound waters may come off as it relaxes, which leaves more than 12 outer ones, and those further ones are subtracted at water's own chemical potential. The solute's conformation isn't searched again among the waters, so it may keep an inner hydrogen bond that they would really open. A free ligand, or an ion with only water's ligands, usually has the mean of two or three independent searches. Any CCSD(T) value with outer waters is ωB97M-V's, plus what CCSD(T) changes in the reaction without them, in which each proton is for this counted as H₃O⁺ less H₂O. There is none if a species has another form among the waters.", "free_energies": "All methods share the terms for nuclear motion: a rigid rotor with B3LYP-D4's unscaled harmonic vibrations, from differences of its forces, with Grimme's free-rotor entropy for modes under about 100 cm⁻¹. Small imaginary wavenumbers, which waters' nearly free turns often give, count as real. The terms include the spin's multiplicity and the symmetry number, which for a complex and its clusters is that of its donors on the nearest ideal polyhedron, halved if it's chiral and its ligand isn't. A linear complex has the whole molecule's, if that is larger. Other forms, conformers and orbital degeneracy aren't counted. Solutes are at 1 mol/L, and water is the pure liquid.", "energies": "Final energies are single points by PySCF, in the def2-TZVPD basis with density fitting, in SMD's continuum of water at 25 °C, with SMD18's radii for Br and I and at least 2 Å for each metal. Elements past Kr have def2's scalar-relativistic core potentials, and there is no other relativity, no spin–orbit coupling and no counterpoise correction. The second continuum is C-PCM, with 1.2 times the van der Waals radii (1.32 Å for H, and at least 2.4 Å for metals) and no surface tensions. The values in a vacuum are on the same structures. There most ions with two or more negative charges don't bind their last electrons, which only the basis holds in. Open shells are unrestricted. Several fillings of the centre's open shell were tried where its levels lie close.", "water": "With outer waters, a water molecule's chemical potential is the step from (H₂O)₁₂ to (H₂O)₁₃, by the means of about 16 searches of each. Without them, it's that of one molecule in the continuum, at 55.34 mol/L.", "properties": "Charges, spins and Wiberg's bond orders are of ωB97M-V's orbitals in SMD, in intrinsic atomic orbitals that are built on the free atoms' Hartree–Fock orbitals. The frontier levels are that calculation's too, where the lowest empty one is often a diffuse state, and the dipole is about the centre of mass.", "tests": "Of 464 species that were searched again with twice the starts, 13 came out over 14 kJ/mol lower with outer waters, which is 2.5 powers of ten in a constant, and 13 as much higher. The largest fall was 25 kJ/mol. Of 925 searches of outer waters on ions that had several, 1 ended over 25 kJ/mol above their middle one, or the lower of two. Such a stray is left out, but wouldn't be noticed in a complex with a ligand, which nearly always has only one. In 189 reactions with no outer waters, ωB97M-V/def2-QZVPPD was 2.9 kJ/mol from the main method on average (4.2% of their free energies' mean size). In 189 reactions with no outer waters, ωB97M-V by Psi4 was 0.9 kJ/mol from the main method on average (1.3% of their free energies' mean size).", "runs": "The runs below include those on rival forms, whose warnings needn't apply to the forms that are used."}, "results": [{"model": "with 12 outer waters", "equation": "[Cr(H₂O)₆]³⁺ + NO₃⁻ ⇌ [Cr(NO₃)(H₂O)₅]²⁺ + H₂O", "known_error": "Against 553 binding constants that were measured, or follow from measured constants, ωB97M-V's values with 12 outer waters were 2.5 powers of ten off on average (50% of their mean size), with a mean error of +1.8. The other methods' average misses were: PBE0-D3(BJ) 3.3, r²SCAN-D4 2.9, CCSD(T) 2.5 (on 131). Between like-charged cases that differ only in the ion or the ligand, the 2741 changes were off by 67% of their measured mean size, and 92% of the 1754 of a power of ten or more had the right sign. Within one oxidation state, the 2708 changes were off by 67% of their measured mean size, and 92% of the 1736 of a power of ten or more had the right sign. The check of ωB97M-V, whose marks were 2 powers of ten, 50% and 85%, was missed. For the 270 with a ligand that we class, like this one, as binding by one donor, the mean error was +0.3, with a standard deviation of 1.9. For the 51 with this case's charges, the mean error was +0.3, with a standard deviation of 2.1. For the 16 with this ion, the mean error was +0.8, with a standard deviation of 3.0. For the 27 with this ligand, the mean error was +0.6, with a standard deviation of 1.5.", "scatter": "Independent searches of one solute's outer waters scatter by about 6 kJ/mol, which here is a standard deviation of about 1.3 in the value.", "log₁₀ K of binding": {"ωB97M-V": -3.1, "PBE0-D3(BJ)": -2.2, "r²SCAN-D4": -2.0}, "agreement": "The 3 methods agree in sign, and span 1.1, or 35% of ωB97M-V's value. They share the structures and the model of the water, whose errors aren't in that spread."}, {"model": "with no outer waters", "equation": "[Cr(H₂O)₆]³⁺ + NO₃⁻ ⇌ [Cr(NO₃)(H₂O)₅]²⁺ + H₂O", "known_error": "Against 553 binding constants that were measured, or follow from measured constants, ωB97M-V's values with no outer waters were 9.3 powers of ten off on average (185% of their mean size), with a mean error of +9.3. The other methods' average misses were: PBE0-D3(BJ) 10.0, r²SCAN-D4 10.1, LC-ωPBE-D3(BJ) 10.4, CCSD(T) 9.1 (on 188). Between like-charged cases that differ only in the ion or the ligand, the 2741 changes were off by 121% of their measured mean size, and 93% of the 1754 of a power of ten or more had the right sign. Within one oxidation state, the 2708 changes were off by 120% of their measured mean size, and 93% of the 1736 of a power of ten or more had the right sign. The check of ωB97M-V, whose marks were 2 powers of ten, 50% and 85%, was missed. For the 270 with a ligand that we class, like this one, as binding by one donor, the mean error was +6.9, with a standard deviation of 5.1. For the 51 with this case's charges, the mean error was +10.5, with a standard deviation of 5.4. For the 16 with this ion, the mean error was +14.1, with a standard deviation of 9.2. For the 27 with this ligand, the mean error was +2.0, with a standard deviation of 1.7.", "log₁₀ K of binding": {"ωB97M-V": 3.7, "PBE0-D3(BJ)": 3.9, "r²SCAN-D4": 5.2, "LC-ωPBE-D3(BJ)": 3.3}, "agreement": "The 4 methods agree in sign, and span 1.9, or 51% of ωB97M-V's value. They share the structures and the model of the water, whose errors aren't in that spread.", "in_another_continuum": {"ωB97M-V in C-PCM": 8.7}}], "free_energy's_parts_kJ_per_mol": {"ωB97M-V energy in a vacuum": -1182.0, "ωB97M-V SMD solvation": 1149.7, "B3LYP-D4 nuclear motion, with spin and symmetry": 11.0, "total with no outer waters": -21.4, "ωB97M-V change to the model with outer waters": 39.0, "total with 12 outer waters": 17.7}, "species": [{"species": "[Cr(H₂O)₆]³⁺", "spin": "quartet", "spins_tried": ["quartet"], "ωB97M-V_⟨S²⟩": 3.763, "coordination_number": 6, "shape": "octahedral", "bonds_to_the_centre": [{"donor": "H₂O", "B3LYP-D4_lengths_Å": [1.988, 1.991, 1.991, 1.993, 1.995, 1.996], "ωB97M-V_bond_orders": [0.37, 0.37, 0.37, 0.37, 0.36, 0.36]}], "ωB97M-V_charges_e": {"Cr": 1.64, "H₂O, on average": 0.23}, "ωB97M-V_spin_on_the_centre": 2.94, "most_positive_proton": {"on": "O", "ωB97M-V_charge_e": 0.457, "B3LYP-D4_bond_length_Å": 0.974}, "ωB97M-V_levels_eV": {"highest filled": -12.449, "lowest empty": -0.584}, "ωB97M-V_dipole_D": 4.31, "ωB97M-V_SMD_solvation_energy_kJ_per_mol": -1988.0, "B3LYP-D4_zero_point_energy_kJ_per_mol": 400.4, "symmetry_number": 24, "searched": {"relaxations by the learned potential": 264, "constitutions ranked by DFT": 5, "forms that DFT began to relax": 3}, "its_clusters_with_outer_waters": [{"hydrogen_bonds_given_to_the_outer_waters": 12, "hydrogen_bonds_taken_from_them": 3, "ωB97M-V_charge_on_them_e": 1.01, "B3LYP-D4_bonds_to_the_centre_Å": {"H₂O": [1.98, 1.987, 1.99, 2.017, 2.017, 2.024]}, "ωB97M-V_chemical_potential_less_that_with_no_outer_waters_kJ_per_mol": -96.3}, {"hydrogen_bonds_given_to_the_outer_waters": 12, "hydrogen_bonds_taken_from_them": 2, "ωB97M-V_charge_on_them_e": 1.02, "B3LYP-D4_bonds_to_the_centre_Å": {"H₂O": [1.986, 1.995, 1.997, 2.0, 2.007, 2.009]}, "ωB97M-V_chemical_potential_less_that_with_no_outer_waters_kJ_per_mol": -104.4}, {"hydrogen_bonds_given_to_the_outer_waters": 12, "hydrogen_bonds_taken_from_them": 2, "ωB97M-V_charge_on_them_e": 1.03, "B3LYP-D4_bonds_to_the_centre_Å": {"H₂O": [1.986, 1.988, 1.999, 2.001, 2.006, 2.012]}, "ωB97M-V_chemical_potential_less_that_with_no_outer_waters_kJ_per_mol": -103.5}]}, {"species": "NO₃⁻", "spin": "singlet", "ωB97M-V_most_negative_donor's_charge_e": -0.6, "ωB97M-V_levels_eV": {"highest filled": -9.76, "lowest empty": 1.329}, "ωB97M-V_dipole_D": 0.0, "ωB97M-V_SMD_solvation_energy_kJ_per_mol": -255.6, "B3LYP-D4_zero_point_energy_kJ_per_mol": 36.6, "symmetry_number": 6, "searched": {"relaxations by the learned potential": 132, "constitutions ranked by DFT": 1, "forms that DFT began to relax": 1}, "its_clusters_with_outer_waters": [{"hydrogen_bonds_given_to_the_outer_waters": 0, "hydrogen_bonds_taken_from_them": 5, "ωB97M-V_charge_on_them_e": -0.22, "ωB97M-V_chemical_potential_less_that_with_no_outer_waters_kJ_per_mol": 8.0}, {"hydrogen_bonds_given_to_the_outer_waters": 0, "hydrogen_bonds_taken_from_them": 5, "ωB97M-V_charge_on_them_e": -0.22, "ωB97M-V_chemical_potential_less_that_with_no_outer_waters_kJ_per_mol": 6.3}, {"hydrogen_bonds_given_to_the_outer_waters": 0, "hydrogen_bonds_taken_from_them": 6, "ωB97M-V_charge_on_them_e": -0.24, "ωB97M-V_chemical_potential_less_that_with_no_outer_waters_kJ_per_mol": 8.5}]}, {"species": "[Cr(NO₃)(H₂O)₅]²⁺", "spin": "quartet", "spins_tried": ["quartet"], "ωB97M-V_⟨S²⟩": 3.765, "coordination_number": 6, "shape": "octahedral", "opposite_each_other": ["H₂O and H₂O", "H₂O and H₂O", "H₂O and O of NO₃"], "bonds_to_the_centre": [{"donor": "O of NO₃", "B3LYP-D4_lengths_Å": [1.971], "ωB97M-V_bond_orders": [0.42]}, {"donor": "H₂O", "B3LYP-D4_lengths_Å": [1.984, 1.999, 2.003, 2.003, 2.005], "ωB97M-V_bond_orders": [0.38, 0.36, 0.34, 0.35, 0.35]}], "ωB97M-V_charges_e": {"Cr": 1.61, "NO₃": -0.66, "H₂O, on average": 0.21}, "ωB97M-V_spin_on_the_centre": 2.94, "most_positive_proton": {"on": "O", "ωB97M-V_charge_e": 0.455, "B3LYP-D4_bond_length_Å": 0.974}, "ωB97M-V_levels_eV": {"highest filled": -11.188, "lowest empty": -0.474}, "ωB97M-V_dipole_D": 22.9, "ωB97M-V_SMD_solvation_energy_kJ_per_mol": -1063.1, "B3LYP-D4_zero_point_energy_kJ_per_mol": 377.3, "symmetry_number": 4, "searched": {"relaxations by the learned potential": 528, "constitutions ranked by DFT": 20, "forms that DFT began to relax": 7}, "B3LYP-D4_harmonic_wavenumbers_cm⁻¹": "74i 52 65 111 126 150 153 163 178 189 194 201 211 215 229 244 313 333 392 417 425 434 456 478 486 496 505 646 727 730 750 755 757 774 813 836 1057 1315 1514 1584 1586 1591 1591 1593 3476 3702 3704 3707 3712 3742 3779 3779 3781 3784", "B3LYP-D4_atoms_Å": "Cr 0.000 0.000 0.000; O -1.242 1.329 0.759; N -1.280 2.617 0.560; O -0.684 3.099 -0.408; O -1.930 3.280 1.351; O 1.566 1.066 0.638; O 0.059 0.907 -1.764; O 1.225 -1.453 -0.632; O -0.124 -0.943 1.763; O -1.579 -1.061 -0.632; H -0.112 1.870 -1.633; H -1.742 -1.923 -0.207; H 2.148 -1.210 -0.829; H 0.583 -1.573 1.991; H 2.136 0.666 1.319; H -0.304 -0.410 2.558; H 0.870 0.812 -2.294; H 0.916 -2.021 -1.360; H -1.677 -1.192 -1.592; H 2.151 1.463 -0.031", "its_clusters_with_outer_waters": [{"hydrogen_bonds_given_to_the_outer_waters": 9, "hydrogen_bonds_taken_from_them": 3, "ωB97M-V_charge_on_them_e": 0.7, "B3LYP-D4_bonds_to_the_centre_Å": {"O of NO₃": [1.997], "H₂O": [1.995, 1.996, 2.001, 2.004, 2.012]}, "ωB97M-V_chemical_potential_less_that_with_no_outer_waters_kJ_per_mol": -63.8}], "the_first_cluster's_B3LYP-D4_atoms_Å": "Cr 0.000 0.000 0.000; O -0.201 1.713 1.007; N -0.694 2.849 0.648; O -1.094 3.018 -0.506; O -0.733 3.733 1.503; O 1.983 0.202 0.110; O -0.004 0.869 -1.805; O 0.244 -1.801 -0.864; O -0.059 -0.890 1.785; O -1.986 -0.114 -0.222; H -0.417 1.754 -1.722; H -2.469 -0.346 0.627; H 0.568 -2.490 -0.210; H 0.346 -1.801 1.772; H 2.525 -0.529 0.538; H 0.300 -0.397 2.591; H 0.904 0.988 -2.205; H -0.605 -2.126 -1.283; H -2.243 -0.779 -0.911; H 2.407 0.412 -0.759; O -2.902 -0.681 2.182; H -3.462 -1.465 2.290; H -1.998 -0.975 2.406; O 1.155 -3.156 1.183; H 1.089 -4.095 1.489; H 2.086 -2.851 1.288; O 0.857 0.311 3.915; H 0.373 0.085 4.724; H 0.865 1.311 3.860; O 2.536 0.711 -2.489; H 2.451 -0.155 -2.959; H 3.117 1.280 -3.015; O 1.660 -1.711 -3.309; H 2.185 -2.499 -3.519; H 1.296 -1.863 -2.410; O 0.973 -5.739 2.020; H 0.625 -6.339 1.341; H 0.375 -5.853 2.776; O 1.120 2.958 3.659; H 2.000 2.902 3.214; H 0.500 3.265 2.971; O -0.893 -1.414 -4.421; H -1.034 -2.003 -5.178; H 0.047 -1.553 -4.156; O 3.521 -0.137 3.557; H 4.014 -0.370 4.358; H 2.572 -0.061 3.827; O -2.076 -2.061 -2.090; H -1.757 -1.865 -3.013; H -2.650 -2.840 -2.144; O 3.414 -1.648 1.337; H 4.291 -1.815 0.960; H 3.563 -1.182 2.202; O 3.586 2.458 2.503; H 3.702 1.559 2.887; H 4.316 2.983 2.864"}], "run_times": ["a search by a learned potential (OrbMol-v2, with a cheap continuum), with single points by B3LYP-D4 in C-PCM water in PySCF, 4 runs (3 to 23 atoms): 18 to 234 s each on 8 vCPUs (AMD EPYC, Intel Xeon).", "relaxation of the likeliest forms by B3LYP-D4 in C-PCM water, in PySCF, 2 runs (19 to 20 atoms): 407 to 967 s each on 8 vCPUs (AMD EPYC).", "a search by a learned potential (OrbMol-v2, with a cheap continuum), with single points and forces by B3LYP-D4 in C-PCM water in PySCF, 3 runs (19 to 23 atoms): 285 to 577 s each on 8 vCPUs (AMD EPYC).", "relaxation of the likeliest forms by B3LYP-D4 in C-PCM water, in PySCF, 2 runs (3 to 4 atoms): 17 to 21 s each on 4 vCPUs (AMD EPYC).", "vibrations by B3LYP-D4 in C-PCM water, in PySCF, 2 runs (3 to 4 atoms): 5 to 14 s each on 4 vCPUs (AMD EPYC, Intel Xeon).", "def2-TZVPD single points in PySCF, in four functionals in SMD water, and in ωB97M-V also in C-PCM and a vacuum, 8 runs (3 to 20 atoms): 11 to 931 s each on 4 vCPUs (AMD EPYC).", "vibrations by B3LYP-D4 in C-PCM water, in PySCF, 2 runs (19 to 20 atoms): 349 to 589 s each on 16 vCPUs (AMD EPYC).", "a search of outer waters by a learned potential (OrbMol-v2, with a cheap continuum), 7 runs (40 to 56 atoms): 605 to 1,297 s each on 32 vCPUs (AMD EPYC, Intel Xeon).", "relaxation with outer waters by B3LYP-D4 in C-PCM water, in PySCF, 6 runs (40 to 55 atoms): 320 to 1,339 s each on 16 vCPUs (AMD EPYC, Intel Xeon).", "vibrations with outer waters by B3LYP-D4 in C-PCM water, in PySCF, 16 runs (40 to 56 atoms): 1,091 to 2,544 s each on 32 vCPUs (AMD EPYC, Intel Xeon).", "def2-TZVPD single points in PySCF, in three functionals in SMD water, 3 runs (55 atoms): 1,394 to 2,023 s each on 16 vCPUs (AMD EPYC, Intel Xeon).", "def2-TZVPD single points in PySCF, in three functionals in SMD water, 3 runs (40 atoms): 1,095 to 1,129 s each on 8 vCPUs (Intel Xeon).", "relaxation with outer waters by B3LYP-D4 in C-PCM water, in PySCF (56 atoms): 1,407 s on 32 vCPUs (Intel Xeon).", "def2-TZVPD single points in PySCF, in three functionals in SMD water (56 atoms): 1,163 s on 32 vCPUs (AMD EPYC)."]}